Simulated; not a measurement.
{"material": "amorphous Fe₇₄B₁₆Si₁₀", "nominal_atomic_percent": {"B": 16.0, "Fe": 74.0, "Si": 10.0}, "how_its_cells_were_made": "The learned potential PET-OMat-S 1.0 cooled 4 melts of about 100 atoms (starting temperature 2400 to 2600 K) at 67 to 72 K/ps, with its pressure corrected to DFT's, to 45% of their starting temperature, and then to 300 K in a few ps. VASP, in r²SCAN at one k-point, with collinear spin from a ferromagnetic start, then relaxed each glass's atoms and volume at 0 K. So fast a quench leaves more disorder than a real glass has, and the composition may really crystallise or unmix.", "cell": "Number 2 of 4. One cell's values scatter about the glass's.", "atoms_in_the_cell": {"B": 16, "Fe": 74, "Si": 10}, "structure": {"method": "A learned potential's quench, relaxed in r²SCAN by VASP.", "cubic_cell_side_angstrom": 10.274, "positions_angstrom": {"B": [[7.79, 8.73, 6.68], [6.49, 3.51, 7.54], [1.8, 5.65, 9.93], [2.05, 8.85, 3.26], [7.6, 5.8, 3.97], [3.17, 3.11, 5.45], [3.12, 3.85, 2.39], [3.29, 3.54, 8.67], [7.4, 0.99, 4.63], [0.37, 0.12, 5.96], [10.16, 3.78, 5.12], [5.25, 5.99, 4.44], [9.43, 5.94, 7.64], [5.48, 0.04, 9.9], [8.02, 3.55, 6.45], [2.46, 0.06, 8.43]], "Fe": [[8.03, 4.6, 8.29], [2.2, 0.03, 1.73], [7.49, 6.96, 7.5], [9.12, 10.04, 7.4], [1.01, 8.54, 4.96], [1.31, 3.65, 9.38], [6.72, 1.94, 10.17], [1.19, 7.7, 0.17], [3.43, 5.64, 8.37], [1.87, 4.16, 4.05], [9.13, 2.89, 9.69], [5.65, 1.63, 8.01], [6.13, 1.86, 3.17], [9.67, 4.97, 3.35], [9.55, 7.65, 6.41], [0.9, 9.95, 9.8], [0.63, 1.36, 7.91], [1.1, 6.32, 8.15], [7.87, 6.38, 1.76], [3.01, 2.01, 3.57], [4.72, 3.7, 4.14], [3.76, 8.31, 2.12], [4.87, 6.88, 6.63], [9.17, 1.73, 5.63], [3.38, 4.37, 0.34], [2.98, 8.19, 8.32], [1.29, 2.16, 5.61], [6.37, 4.98, 5.85], [6.02, 9.74, 3.67], [5.27, 7.86, 8.96], [6.88, 7.56, 5.18], [3.42, 6.89, 0.26], [4.54, 3.74, 6.89], [4.45, 1.36, 5.57], [0.97, 9.0, 7.54], [8.89, 8.52, 0.56], [1.65, 6.76, 3.45], [8.64, 0.86, 3.13], [0.08, 9.06, 2.44], [0.11, 2.62, 3.35], [4.48, 9.98, 7.95], [8.69, 5.4, 5.72], [3.04, 1.88, 7.52], [8.01, 3.46, 4.25], [3.87, 7.68, 4.39], [10.13, 1.15, 1.23], [8.01, 2.76, 1.85], [7.28, 0.15, 1.21], [5.23, 3.59, 9.39], [4.75, 0.5, 1.63], [3.53, 9.42, 10.22], [1.95, 2.43, 1.45], [0.69, 5.77, 5.6], [2.53, 10.13, 6.22], [8.04, 1.94, 7.81], [3.7, 1.6, 9.87], [9.24, 7.21, 4.01], [8.79, 9.53, 4.91], [6.48, 4.6, 2.7], [0.92, 0.46, 3.92], [5.96, 7.19, 2.94], [5.97, 8.47, 0.94], [2.03, 4.07, 6.95], [5.46, 5.85, 0.68], [6.78, 0.13, 6.35], [5.88, 5.51, 8.42], [1.57, 5.12, 1.62], [3.48, 5.36, 5.35], [9.74, 5.58, 9.92], [3.97, 5.67, 2.68], [10.02, 3.84, 7.33], [6.47, 2.45, 5.73], [3.61, 10.06, 3.87], [7.09, 9.44, 8.77]], "Si": [[4.85, 9.21, 5.79], [8.86, 0.53, 9.61], [7.34, 7.0, 9.82], [10.15, 3.66, 1.25], [4.88, 3.0, 1.52], [10.13, 6.76, 1.82], [7.41, 4.46, 0.29], [9.61, 7.93, 8.76], [2.4, 7.22, 6.33], [7.89, 8.69, 2.71]]}}, "density": {"method": "The volume that VASP's r²SCAN gave after the learned potential's quench.", "known_error": "Against 31 measured amorphous metals it was 3% high on average, and its root-mean-square error in a change was 9%.", "g_per_cm3": 7.02}}